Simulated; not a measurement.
{"formula": "SrSm2Al2O7", "space_group": "I4/mmm", "property": "Seebeck coefficient against doping and temperature", "of": {"carriers": "electrons"}, "method": {"name": "Boltzmann equation at a constant relaxation time, on HSE06's bands without spin–orbit coupling, as our own script fitted them to its levels and r²SCAN's", "program": "Our DFT code and BoltzTraP2 26.3.1", "known_error": "In our only tests with gaps over 1 eV in r²SCAN, on three oxides and TiCoSb, whose gaps reach 2.2 eV, it fell short of all 14 measured coefficients, typically by a third. Those tests were with spin–orbit coupling."}, "notes": ["BoltzTraP2 interpolated the bands from 114 k-points that symmetry leaves distinct, and misses further points near the edges by about 2 meV.", "Each mass is that of one parabolic band with as many electrons and the same conductivity or Seebeck coefficient.", "The values without an axis are for grains of all orientations side by side.", "While one sign of carrier conducts, the coefficient depends on how the relaxation time changes with energy, and not on its length. The second set of values has scattering in proportion to the density of states, which in doped crystals missed measurements by more, nearly always falling short, and sometimes had the wrong sign.", "The highest power factor is sought among the dopings of 10¹⁷ to 10²¹ per cm³ that give the coefficient the carriers' own sign, and leave the Fermi level within 0.5 eV of the gap.", "Doping only moves the Fermi level in the static crystal's bands, which is crude at 10²¹ per cm³. Phonon drag and polarons are left out, and whether the crystal can be so doped or so heated isn't calculated.", "The remaining notes are on the crystal's structure and ground state.", "Sm is calculated as trivalent, with its 4f electrons held in the core, so their moment and levels are left out. Its PAW file is pslibrary's, regenerated with an added f projector that was set by agreement with VASP.", "Sm's empty 4f level may really lie below the conduction band, and narrow the gap.", "The gap in r²SCAN is usually too narrow, unless a real 4f level lies inside it."], "caution": "Some of these results are doubtful; see the notes after them.", "structure": {"cell": {"a": 3.71, "c": 19.926}, "sites": [["Sr", "2a", 0, 0, 0], ["Sm", "4e", 0, 0, 0.1811], ["Al", "4e", 0, 0, 0.4065], ["O", "2b", 0, 0, 0.5], ["O", "4e", 0, 0, 0.2973], ["O", "8g", 0, 0.5, 0.103]], "relaxed_in": "r²SCAN", "starting_structure": "a calculated one from the Open Quantum Materials Database"}, "values": {"net_doping_per_cm3": [1e+18, 1e+19, 1e+20, 1e+21], "seebeck_coefficient_microvolt_per_K": {"300 K": [-423, -231, -79, -18], "600 K": [-515, -319, -141, -37], "900 K": [-569, -372, -186, -54]}, "seebeck_coefficient_with_scattering_by_density_of_states_microvolt_per_K": {"300 K": [-372, -184, -45, -17], "600 K": [-459, -264, -90, -31], "900 K": [-511, -314, -131, -43]}, "seebeck_coefficient_by_axis_microvolt_per_K": {"a": {"300 K": [-425, -233, -82, -21], "600 K": [-521, -325, -149, -41], "900 K": [-580, -383, -198, -59]}, "c": {"300 K": [-419, -226, -70, 62], "600 K": [-497, -300, -113, 101], "900 K": [-532, -333, -137, 105]}}, "conductivity_over_relaxation_time_1e18_per_ohm_m_s": {"300 K": [0.047, 0.47, 4.3, 26], "600 K": [0.044, 0.43, 4.0, 26], "900 K": [0.04, 0.4, 3.7, 26]}, "conductivity_over_relaxation_time_by_axis_1e18_per_ohm_m_s": {"a": {"300 K": [0.052, 0.51, 4.9, 38], "600 K": [0.049, 0.49, 4.7, 38], "900 K": [0.047, 0.46, 4.5, 37]}, "c": {"300 K": [0.038, 0.37, 3.2, 2.0], "600 K": [0.033, 0.32, 2.7, 2.3], "900 K": [0.026, 0.26, 2.2, 2.5]}}, "fermi_level_above_the_conduction_band_bottom_eV": {"300 K": [-0.06, 0.0, 0.12, 0.48], "600 K": [-0.18, -0.06, 0.1, 0.48], "900 K": [-0.33, -0.14, 0.07, 0.47]}, "conductivity_mass_in_electron_masses": {"300 K": [0.6, 0.6, 0.65, 1.1], "600 K": [0.65, 0.65, 0.7, 1.1], "900 K": [0.71, 0.71, 0.76, 1.1]}, "seebeck_mass_in_electron_masses": {"300 K": [0.58, 0.58, 0.59, 0.61], "600 K": [0.59, 0.59, 0.6, 0.61], "900 K": [0.6, 0.6, 0.61, 0.61]}, "highest_power_factor_over_relaxation_time_1e10_W_per_m_K2_s": {"300 K": 3.1, "600 K": 8.0, "900 K": 13}, "doping_at_that_power_factor_per_cm3": {"300 K": 4e+19, "600 K": 1e+20, "900 K": 2e+20}, "seebeck_coefficient_at_that_power_factor_microvolt_per_K": {"300 K": -138, "600 K": -143, "900 K": -150}, "gap_of_these_bands_eV": 5.06}, "ground_state": {"method": "r²SCAN", "program": "our DFT code", "energy_above_hull_meV_per_atom": 0, "magnetic_order_without_4f_moments": "none"}, "notes_on_the_results": {"notes": ["The bands are r²SCAN's, corrected by a fit to HSE06's own levels at 58 k-points. Near the edges the fit misses a point that is left out of it by about 2 meV, on average.", "The bands have a gap of 5.06 eV, against a gap of 4.08 eV in r²SCAN. The 4f electrons of Sm are held in the core. That leaves out their moments, which would scatter the carriers, and their levels, which may lie in the gap and trap them.", "Within 0.3 eV of their bottom, the conduction bands have minima at the zone-boundary point k = (0, 0, 1) (one valley). Here k is in the reciprocal axes of the conventional cell. Valleys with a barrier of under 15 meV between them count as one.", "These bands leave out spin–orbit coupling, which our DFT code can't give with the PAW files that we made to hold 4f in the core. It would change the coefficient wherever it splits or moves a band's edge. In VASP's r²SCAN, the bands have a gap of 4.06 eV with it, and a gap of 4.07 eV without."]}, "run_times": {"this_property": ["Our DFT code, r²SCAN single point with band energies, 5 runs (12 atoms, 72 k-points): from 4 s (bands at 17 k-points) to 15 s (bands at 40 k-points) on 4 vCPUs, summing to 42 s.", "Gaussian-process model of a hybrid's correction to the bands, 3 runs: 1 to 2 s each on 4 vCPUs (AMD EPYC), summing to 4 s.", "Our DFT code, HSE06 single point with band energies, 2 runs (12 atoms, 49 k-points, light settings): 1.8 min (bands at 20 k-points) and 2.1 min (bands at 28 k-points) on 16 vCPUs (Intel Xeon).", "BoltzTraP2, band interpolation and Boltzmann transport (12 atoms, 9 bands, 114 irreducible k-points): 5 s on 4 vCPUs (AMD EPYC).", "BoltzTraP2, band interpolation and search for valleys (12 atoms, 9 bands, 114 irreducible k-points): 3 s on 4 vCPUs (AMD EPYC).", "Together these used 67 vCPU-minutes."]}}